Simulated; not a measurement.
{"formula": "RbTlB2Br8", "space_group": "R-3", "property": "spin–orbit splittings at the band edges", "method": {"name": "r²SCAN with spin–orbit coupling", "program": "dft", "known_error": "In our tests on 11 semiconductors with no atom heavier than tellurium, r²SCAN's split-off energies were typically 5% under the measured ones (in Carrier and Wei, arXiv:cond-mat/0403409), while its gaps are usually too narrow, and its spin splittings have had only one test against measurement (Sakano et al., arXiv:1205.3005)."}, "notes": ["The bands, and so the gap, were made self-consistent with spin–orbit coupling, with no atom moved.", "The crystal has an inversion, which with time reversal keeps every level twofold, so no band's spins are split.", "The ground state's gap with the coupling is from another run, whose band edges were sought in another way.", "Coordinates of k are in the reciprocal axes of the conventional cell.", "The remaining notes are on the crystal's structure and ground state.", "Without spin–orbit coupling, the gap in r²SCAN+rVV10 of a halide of Tl or Pb is typically about 10% too narrow.", "With spin–orbit coupling a gap in r²SCAN+rVV10 is usually too narrow, so it needn't be nearer the real one than the gap without."], "structure": {"cell": {"a": 6.733, "c": 27.868}, "sites": [["Rb", "3a", 0, 0, 0], ["Tl", "3b", 0, 0, 0.5], ["B", "6c", 0, 0, 0.2384], ["Br", "6c", 0, 0, 0.1665], ["Br", "18f", 0.0167, 0.4403, 0.9305]], "relaxed_in": "r²SCAN+rVV10", "starting_structure": "a calculated one from the Alexandria database"}, "values": {"r²SCAN_gap_without_the_coupling_eV": 4.89, "r²SCAN_gap_with_the_coupling_eV": 4.23, "valence_top_at": "Γ", "conduction_bottom_at": "zone-boundary point k = (0, 0, 1.5)", "valence_spin_splitting_meV": 0, "valence_spin_splitting_coefficient_α_eV_Å": 0, "conduction_spin_splitting_meV": 0, "conduction_spin_splitting_coefficient_α_eV_Å": 0}, "ground_state": {"method": "r²SCAN+rVV10", "program": "dft", "energy_above_hull_meV_per_atom": 6, "magnetic_order": "none"}, "notes_on_the_results": {"notes": ["Without the coupling, neither edge is a threefold level that lies clear of the other bands, so no split-off energy is given."]}, "run_times": {"this_property": ["r²SCAN single point, 2 runs (12 atoms): 7 s (32 k-points) and 18 s (108 k-points) on 4 vCPUs (Intel Xeon).", "r²SCAN single point with band energies (12 atoms, 32 k-points, bands at 51 k-points): 5 s on 16 vCPUs (AMD EPYC).", "r²SCAN single point with band energies (12 atoms, 32 k-points, bands at 26 k-points): 20 s on 4 vCPUs (Intel Xeon).", "r²SCAN+SOC single point with band energies (12 atoms, 32 k-points, with a search for the band edges over many further k-points): 9 s on 16 vCPUs (AMD EPYC).", "Together these used 6.7 vCPU-minutes."]}}